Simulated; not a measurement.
{"material": "amorphous SiO₂/largely crystalline HfO₂ with an oxide layer of 75% Nb and 25% Dy", "family": "dipole layers between amorphous silica and largely crystalline hafnia", "design": {"dopant": "Dy", "codopant": "Nb", "share": 75}, "added_cations_1e14_per_cm2": {"Dy": 1.81, "Nb": 5.44}, "method": "Learned potentials made this structure. NEP89 quenched the two films, and PET-MAD relaxed them, and then, with every mass set to 25 u, melted the middle of the stack at 5000 K, held it at 3200 K for 4.5 ps, cooled it to 1400 K in 9 ps and then to 100 K, and relaxed it. r²SCAN in our DFT code at 500 eV (PAW, Γ point, dipole correction) then relaxed it for up to 12 steps, towards 0.12 eV/Å. Atoms tagged 0 stayed where the potentials put them, and those tagged 2 moved as one body. The undoped stacks' and crystalline oxides' values were calculated beforehand in our DFT code, with the same PAW files. A threshold shift is the vacuum step of a blank, which is the same stack with a layer of HfO₂, less this stack's. The learned potential is poor for open 4f shells, so it melted Y in place of Dy, and only the DFT relaxation tells the two apart. There Dy is trivalent, with its 4f electrons held in the core, so their levels are left out of the gap.", "check_against_measurements": "This method missed its check: for six elements, differences between mean shifts were 0.32 V off, where 0.25 was allowed and predicting no change gives 0.44. That supports a large change's direction, and not its size. The other quantities are unchecked. Measured with Dy alone, in other stacks: about −0.25 V from a 1 nm cap, of which an unknown share reached the interface (Van Elshocht et al., Journal of Vacuum Science and Technology B 27, 209, 2009). No measured shift was compared for Nb.", "limits": "There is no silicon channel, gate metal or fixed charge, and the layer was put at the interface by hand. The potentials have no explicit long-range electrostatics. PET-MAD's energies favour large dipoles more than r²SCAN's do, so it probably exaggerates differences between layers. The slab's free faces can set its gap. The melt's height is fixed by an assumed volume for each oxide, which the added thickness mostly repeats.", "note": "This is one small glass. Its step scatters from glass to glass by 0.6 to 1.2 V, depending on the layer, so only the mean of many is a prediction. A state's shares are as our DFT code divides it among the atoms, and another division would give other shares.", "caution": "Some of these results are doubtful; see the notes after them.", "zero_of_the_shifts": "The blank only adds HfO₂ to HfO₂, which should shift nothing, yet its vacuum step lies 0.26 ± 0.05 V from that of the stack with no layer, for an unknown cause. So the zero of these shifts is unsure by about that much, and those from the blank were mostly more negative than the measured ones. This layer's mean shift is negative from the blank and positive from the stack with no layer, so the calculation doesn't show which way it moves a threshold.", "threshold_shift_of_all_cells_V": {"mean": -0.151, "standard_error": 0.07, "cells": 128, "mean_from_the_stack_with_no_layer": 0.113}, "r2SCAN": {"vacuum_step_hafnia_less_silica_eV": -0.728, "slab_gap_eV": 3.629, "highest_filled_state_shares": {"O": 0.95, "Si": 0.01, "Hf": 0.03, "Nb": 0.0, "Dy": 0.0}, "lowest_empty_state_shares": {"O": 0.33, "Si": 0.03, "Hf": 0.0, "Nb": 0.63, "Dy": 0.01}, "threshold_shift_V": -0.949, "largest_force_left_eV_per_angstrom": 0.108, "dopants": {"Dy": {"effective_coordination_number": 5.74, "oxygen_bond_angstrom": 2.277, "share_of_its_oxygens_on_Si": 0.33, "share_of_its_oxygens_on_Hf": 0.5}, "Nb": {"effective_coordination_number": 4.34, "oxygen_bond_angstrom": 1.891, "share_of_its_oxygens_on_Si": 0.46, "share_of_its_oxygens_on_Hf": 0.27}}, "Si_O_Si_bridges": 40, "oxygens_on_one_Si": 16, "O_O_bonds": 0}, "structure_from_the_learned_potentials": {"cell_angstrom": [10.5, 10.5, 30.0], "elements": "O O O O Si O O Si Si Si O O Si O O O O Si Si O O O O O Si Si O Si O O O O O Si Si Si O Si Si Si Si O O O O O O Si O O O O O O O O O O Si Si Si O O Si O O Si O O O Si O O O Hf O O Hf O O O Hf O O Hf O Hf Hf O O O O Hf Hf Hf O O O Hf Hf O O O O O O O Hf Hf Hf Hf O O Hf Hf O O O O Hf O O Hf Hf O Hf O Hf O O O Hf O O O O O O Hf O O O O O Nb Nb O O Dy O O O O O O Dy O O O O Nb O O Nb Nb O O O O Nb", "tags": "01001011111001110110111010011010100000000111001001101010000100000110111021211212122221222112111221122222221111111222111112112112121212122222121111111111111111111111111111", "positions_angstrom": [[6.782, 2.084, 7.656], [9.981, 8.033, 10.552], [2.41, 1.189, 8.453], [6.141, 0.869, 5.416], [1.509, 3.165, 16.859], [6.708, 7.78, 6.684], [5.726, 7.087, 12.398], [10.391, 2.262, 11.023], [9.994, 4.936, 9.907], [6.515, 8.452, 11.94], [5.496, 2.938, 14.721], [4.824, 8.987, 5.537], [7.979, 6.825, 7.102], [5.506, 1.742, 12.455], [4.951, 5.697, 10.291], [0.764, 5.249, 10.927], [10.348, 5.186, 8.338], [2.837, 1.984, 9.836], [8.604, 7.408, 10.006], [9.706, 1.882, 8.058], [1.446, 2.281, 10.592], [8.315, 9.277, 15.446], [8.721, 5.831, 10.361], [5.014, 4.557, 7.853], [5.188, 0.713, 11.266], [10.426, 5.354, 6.722], [1.465, 5.712, 6.27], [9.621, 9.671, 16.433], [1.732, 9.188, 9.799], [2.702, 5.34, 8.548], [9.589, 3.434, 10.252], [10.083, 3.88, 6.166], [10.393, 2.607, 12.614], [9.359, 0.531, 8.892], [7.016, 2.098, 6.043], [4.957, 0.007, 6.144], [5.346, 5.989, 5.594], [6.513, 0.741, 8.513], [1.21, 9.049, 8.176], [5.143, 7.518, 6.204], [9.977, 2.309, 6.512], [7.246, 8.072, 10.544], [1.808, 7.687, 11.913], [5.618, 1.088, 17.066], [9.336, 6.486, 6.227], [7.905, 10.429, 8.531], [0.247, 9.631, 12.343], [2.366, 6.455, 7.421], [0.948, 1.643, 6.177], [5.454, 9.667, 11.712], [6.144, 1.101, 10.021], [7.331, 5.355, 7.292], [9.272, 8.803, 17.75], [8.602, 1.874, 5.703], [3.7, 3.377, 9.74], [1.222, 7.476, 7.966], [6.362, 3.542, 5.643], [3.753, 7.246, 7.067], [2.174, 0.802, 6.857], [5.139, 5.651, 11.931], [5.979, 4.816, 6.572], [10.334, 9.829, 8.451], [5.356, 10.391, 7.742], [4.13, 4.898, 9.169], [1.809, 9.721, 6.829], [3.67, 0.927, 10.752], [6.242, 2.946, 13.252], [3.577, 0.885, 6.036], [9.635, 0.916, 10.457], [3.593, 5.448, 12.435], [0.83, 8.752, 11.099], [8.545, 7.534, 8.422], [7.532, 5.596, 22.758], [9.222, 4.3, 20.786], [2.28, 6.715, 23.054], [2.447, 6.961, 20.815], [0.477, 2.823, 15.613], [9.282, 1.463, 23.056], [3.014, 2.624, 16.394], [7.529, 8.122, 22.566], [1.252, 2.364, 18.33], [4.03, 4.131, 24.154], [4.021, 2.874, 22.571], [5.78, 8.087, 24.517], [2.279, 1.466, 23.056], [7.647, 4.594, 18.816], [5.782, 6.713, 23.049], [4.029, 9.38, 24.152], [2.282, 5.281, 24.584], [0.477, 10.354, 19.267], [9.549, 0.677, 17.008], [0.527, 8.121, 22.568], [7.399, 8.402, 20.459], [2.34, 0.579, 19.035], [3.952, 3.249, 20.484], [5.783, 5.279, 24.578], [0.528, 2.872, 22.573], [5.752, 9.569, 20.791], [5.742, 0.636, 19.252], [5.781, 1.464, 23.054], [9.281, 2.836, 24.526], [2.278, 8.088, 24.524], [5.78, 0.028, 24.581], [2.281, 0.03, 24.582], [4.029, 0.349, 22.762], [7.53, 2.871, 22.57], [5.782, 1.764, 20.945], [9.312, 5.849, 19.34], [7.602, 3.115, 20.471], [0.537, 3.128, 20.436], [4.043, 8.408, 20.513], [5.96, 4.386, 12.496], [9.553, 0.628, 14.285], [0.53, 9.377, 24.153], [7.531, 9.376, 24.151], [9.281, 0.026, 24.582], [5.824, 4.244, 20.635], [2.334, 9.521, 20.55], [5.739, 6.929, 20.92], [9.009, 0.321, 18.941], [9.169, 7.05, 20.941], [7.531, 0.347, 22.764], [2.12, 5.751, 19.098], [5.728, 5.69, 19.261], [9.279, 8.085, 24.52], [0.466, 8.623, 20.453], [2.22, 4.301, 20.707], [7.532, 4.13, 24.151], [4.065, 1.952, 18.942], [9.279, 5.279, 24.58], [4.135, 9.831, 18.899], [0.531, 4.128, 24.157], [2.222, 1.763, 20.851], [5.779, 2.839, 24.522], [4.372, 7.346, 18.754], [0.531, 0.345, 22.763], [0.532, 5.594, 22.764], [2.279, 2.838, 24.528], [9.282, 6.712, 23.051], [4.022, 8.124, 22.568], [9.072, 9.514, 20.58], [4.029, 5.598, 22.763], [9.384, 1.75, 20.7], [1.642, 4.776, 17.031], [7.716, 4.773, 16.751], [4.894, 2.629, 16.492], [3.932, 4.787, 19.018], [0.503, 7.175, 19.074], [0.574, 6.586, 15.945], [4.998, 8.674, 16.215], [0.251, 8.964, 15.482], [7.492, 1.776, 18.97], [8.402, 3.498, 15.666], [7.342, 7.062, 18.871], [2.36, 7.231, 17.063], [7.084, 8.253, 16.91], [1.3, 5.59, 14.071], [9.816, 7.259, 13.813], [9.322, 5.773, 17.163], [7.166, 9.734, 18.727], [9.55, 2.381, 14.33], [5.804, 4.083, 17.281], [2.428, 10.131, 17.179], [1.782, 5.898, 12.383], [3.553, 8.652, 17.298], [7.722, 8.926, 12.905], [6.927, 6.204, 15.982], [0.408, 4.674, 19.138], [7.814, 2.669, 13.376], [9.47, 8.99, 13.727]]}, "structure_after_r2SCAN": {"cell_angstrom": [10.5, 10.5, 30.0], "elements": "O O O O Si O O Si Si Si O O Si O O O O Si Si O O O O O Si Si O Si O O O O O Si Si Si O Si Si Si Si O O O O O O Si O O O O O O O O O O Si Si Si O O Si O O Si O O O Si O O O Hf O O Hf O O O Hf O O Hf O Hf Hf O O O O Hf Hf Hf O O O Hf Hf O O O O O O O Hf Hf Hf Hf O O Hf Hf O O O O Hf O O Hf Hf O Hf O Hf O O O Hf O O O O O O Hf O O O O O Nb Nb O O Dy O O O O O O Dy O O O O Nb O O Nb Nb O O O O Nb", "tags": "01001011111001110110111010011010100000000111001001101010000100000110111021211212122221222112111221122222221111111222111112112112121212122222121111111111111111111111111111", "positions_angstrom": [[6.782, 2.084, 7.656], [9.95, 8.079, 10.554], [2.41, 1.189, 8.453], [6.141, 0.869, 5.416], [1.316, 3.495, 16.622], [6.708, 7.78, 6.684], [5.727, 7.12, 12.375], [10.339, 2.309, 10.982], [9.964, 4.952, 9.895], [6.472, 8.489, 11.866], [5.314, 3.157, 14.562], [4.824, 8.987, 5.537], [7.979, 6.825, 7.102], [5.356, 1.766, 12.412], [4.907, 5.763, 10.26], [0.756, 5.244, 10.872], [10.348, 5.186, 8.338], [2.799, 2.003, 9.832], [8.585, 7.427, 10.006], [9.706, 1.882, 8.058], [1.399, 2.316, 10.563], [8.144, 9.512, 15.248], [8.707, 5.855, 10.372], [5.014, 4.557, 7.853], [5.116, 0.715, 11.229], [10.426, 5.354, 6.722], [1.465, 5.712, 6.27], [9.403, 9.968, 16.252], [1.745, 9.185, 9.776], [2.702, 5.34, 8.548], [9.529, 3.447, 10.173], [10.083, 3.88, 6.166], [10.298, 2.759, 12.543], [9.359, 0.531, 8.892], [7.016, 2.098, 6.043], [4.957, 0.007, 6.144], [5.346, 5.989, 5.594], [6.513, 0.741, 8.513], [1.21, 9.049, 8.176], [5.143, 7.518, 6.204], [9.977, 2.309, 6.512], [7.196, 8.074, 10.477], [1.785, 7.679, 11.878], [5.383, 1.338, 16.81], [9.336, 6.486, 6.227], [7.905, 10.429, 8.531], [0.296, 9.712, 12.274], [2.366, 6.455, 7.421], [0.948, 1.643, 6.177], [5.377, 9.668, 11.651], [6.105, 1.108, 10.007], [7.331, 5.355, 7.292], [9.02, 9.192, 17.613], [8.602, 1.874, 5.703], [3.687, 3.383, 9.745], [1.222, 7.476, 7.966], [6.362, 3.542, 5.643], [3.753, 7.246, 7.067], [2.174, 0.802, 6.857], [5.122, 5.697, 11.894], [5.979, 4.816, 6.572], [10.334, 9.829, 8.451], [5.356, 10.391, 7.742], [4.13, 4.898, 9.169], [1.809, 9.721, 6.829], [3.6, 0.912, 10.718], [6.11, 2.99, 13.146], [3.577, 0.885, 6.036], [9.602, 0.937, 10.454], [3.609, 5.475, 12.466], [0.833, 8.766, 11.074], [8.545, 7.534, 8.422], [7.268, 5.985, 22.446], [8.958, 4.698, 20.514], [2.016, 7.104, 22.743], [2.234, 7.318, 20.498], [0.273, 3.096, 15.43], [9.018, 1.852, 22.744], [2.79, 2.958, 16.113], [7.266, 8.511, 22.254], [1.018, 2.717, 18.074], [3.766, 4.52, 23.843], [3.758, 3.264, 22.26], [5.517, 8.477, 24.206], [2.016, 1.855, 22.744], [7.424, 4.952, 18.52], [5.518, 7.103, 22.738], [3.766, 9.769, 23.841], [2.019, 5.67, 24.273], [0.208, 10.749, 18.985], [9.262, 1.017, 16.718], [0.264, 8.51, 22.257], [7.138, 8.784, 20.162], [2.074, 0.927, 18.751], [3.716, 3.631, 20.173], [5.52, 5.668, 24.267], [0.265, 3.261, 22.262], [5.487, 9.951, 20.514], [5.476, 0.991, 18.981], [5.518, 1.853, 22.743], [9.018, 3.225, 24.215], [2.014, 8.477, 24.212], [5.517, 0.417, 24.27], [2.018, 0.419, 24.271], [3.766, 0.738, 22.451], [7.266, 3.261, 22.259], [5.482, 2.165, 20.64], [9.056, 6.226, 19.045], [7.349, 3.512, 20.171], [0.279, 3.498, 20.143], [3.789, 8.772, 20.206], [5.982, 4.41, 12.325], [9.535, 0.752, 14.096], [0.267, 9.766, 23.842], [7.268, 9.765, 23.84], [9.018, 0.416, 24.271], [5.582, 4.637, 20.327], [2.054, 9.867, 20.242], [5.481, 7.307, 20.61], [8.733, 0.71, 18.679], [8.936, 7.464, 20.623], [7.268, 0.736, 22.453], [1.847, 6.089, 18.823], [5.491, 6.067, 18.944], [9.016, 8.474, 24.209], [0.168, 9.0, 20.133], [1.963, 4.665, 20.4], [7.269, 4.519, 23.839], [3.842, 2.368, 18.583], [9.016, 5.668, 24.269], [3.859, 10.217, 18.622], [0.268, 4.517, 23.846], [1.997, 2.138, 20.543], [5.516, 3.228, 24.211], [4.251, 7.784, 18.411], [0.268, 0.734, 22.452], [0.269, 5.983, 22.453], [2.016, 3.228, 24.216], [9.019, 7.102, 22.74], [3.758, 8.513, 22.257], [8.792, 9.931, 20.323], [3.766, 5.987, 22.452], [9.124, 2.146, 20.394], [1.439, 5.101, 16.8], [7.475, 5.121, 16.46], [4.659, 2.909, 16.324], [3.69, 5.194, 18.728], [0.273, 7.527, 18.763], [0.374, 6.854, 15.736], [4.745, 9.056, 15.872], [0.071, 9.214, 15.386], [7.215, 2.151, 18.691], [8.226, 3.887, 15.363], [7.12, 7.423, 18.589], [2.174, 7.574, 16.798], [6.788, 8.611, 16.656], [1.163, 5.662, 13.963], [9.736, 7.425, 13.769], [9.07, 6.152, 16.883], [6.892, 10.098, 18.454], [9.386, 2.515, 14.21], [5.596, 4.381, 17.038], [2.176, 10.5, 16.892], [1.779, 5.887, 12.327], [3.327, 9.026, 16.99], [7.694, 9.039, 12.756], [6.643, 6.559, 15.746], [0.13, 5.019, 18.843], [7.655, 2.593, 13.288], [9.419, 9.17, 13.601]]}, "notes_on_the_results": {"known_limit": "Where our DFT code holds a lanthanide's 4f shell in the core, it uses pslibrary's PAW files with an added f projector. That projector was set by agreement with VASP, so a repeat in VASP isn't wholly independent. "}, "run_times": ["melt and quench of 2 cells with the learned potential PET-MAD, 64 runs (170 atoms): 2,602 to 6,623 s each on 4 vCPUs (AMD EPYC, Intel Xeon).", "r²SCAN relaxation in our DFT code, 128 runs (170 atoms): 112 to 731 s each on 16 vCPUs (AMD EPYC, Intel Xeon).", "HSE06 single point in our DFT code, 4 runs (170 atoms): 587 to 910 s each on 16 vCPUs (AMD EPYC, Intel Xeon)."]}